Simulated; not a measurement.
{"formula": "BaZn2Ga2", "space_group": "I4/mmm", "property": "optical response and colour of a metal", "method": {"name": "r²SCAN", "program": "dft", "known_error": "In our tests on 21 metals, its reflectance near 633 nm missed the measured one by 4 percentage points in the median, but by 19 to 28 in copper, TiN and AuAl₂, and in an earlier test by 38 in VN."}, "notes": ["The spectrum is that of independent particles, without local fields or spin–orbit coupling. The free electrons' damping isn't calculated, but taken as 0.1 eV. The transitions between bands are smeared by 0.1 eV, and their lifetimes, which would smooth peaks and dips, are left out.", "A reflectance is a flat surface's at normal incidence, and the colour is that of its mirror reflection in daylight. They and ε are means over polarisations. The film is free-standing and has that mean ε, and the sunlight is AM1.5G. The sphere is far smaller than the wavelength, and a value for a range is a mean over photon energy. The dip is the lowest clear local minimum from 390 to 750 nm, and its place is only rough.", "The lowest plasmon is taken as the first energy at which ε₁ rises through zero with an ε₂ under 2, or under 5 if that zero is sharp. The strongest peak of energy loss can lie far higher. Over 8 eV ε₁ often grazes zero, so the plasmon can be many eV wide, and another zero could have counted. Its energy hasn't been tested against measurement.", "The remaining notes are on the crystal's structure and ground state.", "Another structure of this formula, one from OQMD in space group I4/mmm too but with its atoms arranged differently, lies 33 meV per atom below the crystal."], "values": {"unscreened_plasma_energy_of_free_electrons_eV": 5.8, "least_unscreened_plasma_energy_over_polarisations_eV": 4.57, "polarisation_of_plasmon_and_onset": "across c", "lowest_plasmon_eV": 11.0, "interband_onset_eV": null, "reflectance_percent": {"450 nm": 51, "550 nm": 54, "633 nm": 64, "650 nm": 67}, "permittivity_at_633_nm": {"ε1": -10, "ε2": 13}, "dip_in_reflectance": {"wavelength_nm": 430, "reflectance_percent": 50}, "interband_ε2": {"0.5 eV": 30, "0.75 eV": 17, "1 eV": 19, "1.25 eV": 33, "1.5 eV": 32, "2 eV": 12, "3 eV": 14, "5 eV": 5.5}, "plasmonic_quality_−ε1/ε2_at_633_nm": 0.8, "colour_CIELAB": {"L*": 79, "a*": 3, "b*": 4, "C*": 5}, "sunlight_absorbed_by_an_opaque_piece_percent": 36, "daylight_through_a_10_nm_film_percent": 32, "width_of_hyperbolic_range_eV": 0.0, "absorption_of_a_small_sphere_in_water_um2_per_um3": {"400 to 700 nm": 18, "700 to 1350 nm": 4.6}, "mean_interband_ε2_from_800_to_2500_nm": 25}, "structure": {"cell": {"a": 4.455, "c": 11.089}, "sites": [["Ba", "2a", 0, 0, 0], ["Zn", "4e", 0, 0, 0.3785], ["Ga", "4d", 0, 0.5, 0.25]], "relaxed_in": "r²SCAN", "starting_structure": "a calculated one from the Open Quantum Materials Database"}, "ground_state": {"method": "r²SCAN", "program": "dft", "energy_above_hull_meV_per_atom": 54, "magnetic_order": "none"}, "notes_on_the_results": {"notes": ["The free electrons' plasma energy is 5.80 eV (6.3 across c and 4.6 along c). The plasmon is given for light polarised across c, where the crystal conducts best. With the transitions between bands, the lowest plasmon lies at 11.00 eV, where that polarisation's ε₁ rises through zero and ε₂, with the free electrons' part, is 0.56.", "Up to 8 eV, the mean ε₂ of the transitions between bands has a local peak of 34 at 1.4 eV. For light polarised across c, the ε₂ of the transitions between bands is already over 1 at 0.3 eV, the lowest energy that is looked at, so no onset is given. A clear window, in which it stays under 1 just above the plasmon, is looked for only where the plasmon lies under 5 eV.", "At 633 nm, by axis, ε is −14 + 15i across c and −3.1 + 9.2i along c. Depending on the polarisation, it reflects 72% across c and 49% along c, a contrast of 22 points by the unrounded values.", "The absorption of a small sphere of it in water has no strong, clear peak between 0.5 and 5 eV, but rises to 106 μm² per μm³ by 5 eV. The sphere's plasmon needs ε₁ near −3.5 and a small ε₂.", "From 2.06 eV to 3.15 eV, ε₁ is negative for one polarisation and positive for another, and that is the widest of several such stretches. But to count as hyperbolic it has to be larger in size than ε₂ in both, and no such range is 0.05 eV wide. Within that stretch it comes nearest at 2.24 eV, where ε is −7.8 + 14i across c and 3.4 + 11i along c."]}, "run_times": {"this_property": ["r²SCAN single point with independent-particle optics (5 atoms, 576 k-points, 68 bands, k·p interpolation between the k-points): 46 s on 4 vCPUs (AMD EPYC)."]}}